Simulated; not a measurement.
{"material": "amorphous SiO₂/largely crystalline HfO₂ with an oxide layer of 75% Ga and 25% Al", "family": "dipole layers between amorphous silica and largely crystalline hafnia", "design": {"dopant": "Al", "codopant": "Ga", "share": 75}, "added_cations_1e14_per_cm2": {"Al": 1.81, "Ga": 5.44}, "method": "Learned potentials made this structure. NEP89 quenched the two films, and PET-MAD relaxed them, and then, with every mass set to 25 u, melted the middle of the stack at 5000 K, held it at 3200 K for 4.5 ps, cooled it to 1400 K in 9 ps and then to 100 K, and relaxed it. r²SCAN at 500 eV (PAW, Γ point, dipole correction) then relaxed it for up to 12 steps, towards 0.12 eV/Å. Atoms tagged 0 stayed where the potentials put them, and those tagged 2 moved as one body. The undoped stacks' and crystalline oxides' values were calculated beforehand in the DFT code, with the same PAW files. A threshold shift is the vacuum step of a blank, which is the same stack with a layer of HfO₂, less this stack's.", "check_against_measurements": "This method missed its check: for six elements, differences between mean shifts were 0.32 V off, where 0.25 was allowed and predicting no change gives 0.44. That supports a large change's direction, and not its size. The other quantities are unchecked. Measured with Al alone, in other stacks: +40 mV for each 10¹⁴/cm² (Suarez-Segovia et al., IEEE Electron Device Letters), and +0.12 V for 0.56 nm of its oxide (Zheng et al., IEEE Transactions on Electron Devices, 2022). No measured shift was compared for Ga.", "limits": "There is no silicon channel, gate metal or fixed charge, and the layer was put at the interface by hand. The potentials have no explicit long-range electrostatics. PET-MAD's energies favour large dipoles more than r²SCAN's do, so it probably exaggerates differences between layers. The slab's free faces can set its gap. The melt's height is fixed by an assumed volume for each oxide, which the added thickness mostly repeats.", "note": "This is one small glass. Its step scatters from glass to glass by 0.6 to 1.2 V, depending on the layer, so only the mean of many is a prediction. A state's shares are as the DFT code divides it among the atoms, and another division would give other shares.", "zero_of_the_shifts": "The blank only adds HfO₂ to HfO₂, which should shift nothing, yet its vacuum step lies 0.26 ± 0.05 V from that of the stack with no layer, for an unknown cause. So the zero of these shifts is unsure by about that much, and those from the blank were mostly more negative than the measured ones.", "threshold_shift_of_all_cells_V": {"mean": 0.098, "standard_error": 0.073, "cells": 128, "mean_from_the_stack_with_no_layer": 0.363}, "r2SCAN": {"vacuum_step_hafnia_less_silica_eV": -2.228, "slab_gap_eV": 3.935, "highest_filled_state_shares": {"O": 0.96, "Si": 0.03, "Hf": 0.0, "Ga": 0.01, "Al": 0.0}, "lowest_empty_state_shares": {"O": 0.57, "Si": 0.02, "Hf": 0.26, "Ga": 0.14, "Al": 0.02}, "threshold_shift_V": 0.933, "largest_force_left_eV_per_angstrom": 0.056, "dopants": {"Al": {"effective_coordination_number": 4.22, "oxygen_bond_angstrom": 1.814, "share_of_its_oxygens_on_Si": 0.11, "share_of_its_oxygens_on_Hf": 0.67}, "Ga": {"effective_coordination_number": 3.84, "oxygen_bond_angstrom": 1.849, "share_of_its_oxygens_on_Si": 0.45, "share_of_its_oxygens_on_Hf": 0.5}}, "Si_O_Si_bridges": 42, "oxygens_on_one_Si": 12, "O_O_bonds": 0}, "structure_from_the_learned_potentials": {"cell_angstrom": [10.5, 10.5, 29.0], "elements": "O O Si O O O O Si O O O Si O O O Si O Si Si O O O O O O O Si O Si Si O O O Si O O Si O Si O Si O O O O Si O O Si O Si O O O O Si O O Si O O Si Si O O Si Si O Si Si O O O O Hf O O O O O O O O O Hf Hf O Hf Hf O O Hf O Hf O O O Hf O Hf Hf O O O O O O Hf Hf O O O Hf Hf O O Hf O Hf O O Hf O O O Hf O O O O Hf Hf O Hf O O O Hf O O O O Hf Hf Ga O Al O O Ga O O Ga O Ga O Al O Ga O Ga O O O", "tags": "10001001100001100100101100100110101011111001100111110011100001001111001122121112221222121112211211212121222122111212121122221221111222112111212111111111111111111111", "positions_angstrom": [[6.336, 9.124, 10.15], [10.329, 9.98, 5.713], [3.38, 1.358, 6.416], [6.757, 5.049, 8.61], [0.686, 9.35, 10.231], [6.169, 8.656, 5.912], [4.841, 9.188, 8.095], [3.454, 8.909, 11.977], [1.67, 4.413, 14.162], [3.032, 5.545, 5.488], [8.821, 7.913, 5.789], [7.364, 7.682, 6.456], [7.902, 3.769, 6.641], [8.411, 6.134, 12.806], [2.869, 2.034, 10.491], [0.332, 0.782, 6.531], [10.494, 8.426, 7.821], [4.063, 2.092, 9.448], [10.331, 9.633, 8.91], [9.469, 2.91, 8.637], [6.888, 3.23, 10.832], [4.723, 3.605, 9.237], [5.648, 5.547, 10.928], [5.169, 0.914, 9.783], [10.488, 4.592, 6.933], [1.016, 7.548, 5.522], [10.104, 3.787, 9.922], [3.54, 8.05, 6.15], [9.413, 3.357, 7.076], [4.822, 6.022, 12.225], [0.564, 0.939, 12.766], [0.295, 0.471, 8.134], [0.123, 2.887, 11.105], [10.304, 8.426, 6.191], [3.658, 4.929, 12.483], [1.853, 0.997, 6.095], [0.44, 8.607, 11.66], [7.505, 7.951, 14.534], [3.129, 3.923, 13.633], [5.971, 1.802, 12.904], [9.544, 0.442, 12.81], [9.912, 2.078, 6.209], [6.963, 6.157, 6.152], [5.804, 6.081, 13.591], [0.872, 4.671, 9.396], [3.625, 4.202, 6.254], [1.872, 6.428, 7.653], [1.89, 8.663, 12.351], [7.669, 8.504, 9.503], [3.677, 9.316, 10.419], [6.048, 4.315, 9.914], [9.693, 9.343, 12.433], [3.558, 1.579, 8.023], [3.666, 2.724, 5.564], [4.265, 3.886, 14.782], [4.98, 9.805, 9.591], [4.06, 10.033, 12.917], [4.324, 0.111, 5.949], [2.386, 6.914, 6.169], [5.187, 4.408, 6.621], [7.48, 7.823, 8.055], [9.064, 6.336, 11.326], [4.714, 9.126, 6.494], [2.556, 3.998, 7.477], [0.015, 7.044, 11.503], [7.293, 2.394, 12.215], [7.394, 6.456, 13.989], [2.956, 2.383, 13.107], [6.7, 4.818, 6.998], [1.29, 4.928, 7.889], [9.107, 4.933, 10.538], [8.769, 9.688, 9.349], [6.425, 5.7, 23.448], [1.175, 8.454, 21.688], [2.726, 0.319, 16.28], [1.167, 5.727, 21.496], [5.37, 7.15, 16.667], [0.778, 2.269, 19.29], [9.432, 2.756, 16.122], [4.679, 8.456, 21.676], [4.678, 0.481, 21.491], [6.426, 0.45, 23.444], [6.333, 6.843, 19.277], [2.923, 5.702, 23.442], [9.928, 9.574, 21.985], [8.174, 1.737, 23.08], [2.927, 6.762, 18.708], [8.174, 6.986, 23.078], [1.266, 5.596, 19.358], [1.59, 9.387, 17.682], [2.938, 4.527, 19.888], [4.675, 1.739, 23.074], [4.674, 3.205, 21.685], [4.548, 0.215, 19.291], [8.153, 4.753, 18.019], [9.925, 8.139, 23.512], [1.169, 1.158, 15.626], [8.318, 10.498, 19.081], [6.423, 8.142, 23.5], [4.606, 5.664, 19.387], [4.675, 6.991, 23.069], [9.859, 0.836, 17.777], [6.423, 2.891, 23.509], [5.58, 1.576, 18.076], [1.171, 3.202, 21.685], [9.922, 5.697, 23.448], [8.181, 8.451, 21.687], [1.541, 5.29, 15.914], [9.92, 4.321, 21.978], [9.922, 2.889, 23.505], [6.179, 4.31, 19.93], [8.089, 8.438, 18.264], [8.394, 6.257, 19.31], [2.922, 4.322, 21.978], [9.987, 9.798, 19.859], [2.928, 8.141, 23.499], [3.319, 7.829, 16.895], [9.928, 0.449, 23.457], [9.865, 3.026, 18.224], [7.46, 5.346, 15.237], [2.923, 2.89, 23.505], [2.928, 9.574, 21.974], [8.181, 0.475, 21.5], [4.676, 5.726, 21.492], [3.362, 5.968, 15.942], [1.173, 1.738, 23.077], [2.93, 0.45, 23.442], [2.984, 1.044, 18.154], [7.043, 10.424, 16.421], [6.444, 9.954, 19.775], [6.646, 3.327, 18.304], [6.425, 4.323, 21.979], [8.172, 3.198, 21.685], [1.172, 6.988, 23.076], [9.926, 4.652, 19.829], [8.121, 2.122, 18.984], [8.172, 5.726, 21.496], [1.223, 0.358, 19.246], [5.048, 4.588, 17.683], [2.874, 9.832, 19.974], [1.171, 0.479, 21.496], [10.266, 7.033, 18.753], [6.432, 9.574, 21.974], [5.324, 5.209, 15.807], [1.57, 2.009, 11.717], [1.07, 7.114, 16.283], [9.997, 0.856, 15.951], [6.603, 2.956, 16.134], [9.756, 9.391, 16.119], [4.407, 1.18, 13.458], [3.089, 9.071, 15.469], [4.212, 7.482, 12.142], [8.123, 9.449, 15.284], [8.381, 1.18, 11.934], [6.266, 8.235, 17.967], [0.919, 4.484, 17.622], [5.92, 1.272, 16.324], [8.979, 0.486, 14.402], [0.09, 8.31, 17.34], [4.45, 1.086, 15.372], [8.082, 3.486, 15.082], [8.01, 3.361, 13.311], [8.137, 7.359, 10.52], [4.632, 9.186, 17.956]]}, "structure_after_r2SCAN": {"cell_angstrom": [10.5, 10.5, 29.0], "elements": "O O Si O O O O Si O O O Si O O O Si O Si Si O O O O O O O Si O Si Si O O O Si O O Si O Si O Si O O O O Si O O Si O Si O O O O Si O O Si O O Si Si O O Si Si O Si Si O O O O Hf O O O O O O O O O Hf Hf O Hf Hf O O Hf O Hf O O O Hf O Hf Hf O O O O O O Hf Hf O O O Hf Hf O O Hf O Hf O O Hf O O O Hf O O O O Hf Hf O Hf O O O Hf O O O O Hf Hf Ga O Al O O Ga O O Ga O Ga O Al O Ga O Ga O O O", "tags": "10001001100001100100101100100110101011111001100111110011100001001111001122121112221222121112211211212121222122111212121122221221111222112111212111111111111111111111", "positions_angstrom": [[6.33, 9.142, 10.149], [10.329, 9.98, 5.713], [3.38, 1.358, 6.416], [6.757, 5.049, 8.61], [0.698, 9.334, 10.221], [6.169, 8.656, 5.912], [4.841, 9.188, 8.095], [3.456, 8.841, 11.94], [1.685, 4.298, 14.006], [3.032, 5.545, 5.488], [8.821, 7.913, 5.789], [7.364, 7.682, 6.456], [7.902, 3.769, 6.641], [8.439, 6.114, 12.771], [2.794, 2.095, 10.415], [0.332, 0.782, 6.531], [10.494, 8.426, 7.821], [4.041, 2.104, 9.439], [10.331, 9.633, 8.91], [9.469, 2.91, 8.637], [6.916, 3.172, 10.756], [4.723, 3.605, 9.237], [5.714, 5.513, 10.914], [5.109, 0.907, 9.828], [10.488, 4.592, 6.933], [1.016, 7.548, 5.522], [10.091, 3.797, 9.908], [3.54, 8.05, 6.15], [9.413, 3.357, 7.076], [4.832, 5.963, 12.172], [0.557, 0.847, 12.645], [0.295, 0.471, 8.134], [0.072, 2.92, 11.128], [10.304, 8.426, 6.191], [3.687, 4.845, 12.384], [1.853, 0.997, 6.095], [0.458, 8.55, 11.623], [7.45, 7.9, 14.494], [3.152, 3.817, 13.507], [6.018, 1.788, 12.865], [9.537, 0.362, 12.707], [9.912, 2.078, 6.209], [6.963, 6.157, 6.152], [5.805, 6.003, 13.543], [0.876, 4.661, 9.397], [3.625, 4.202, 6.254], [1.872, 6.428, 7.653], [1.899, 8.591, 12.336], [7.661, 8.517, 9.496], [3.656, 9.26, 10.387], [6.069, 4.286, 9.887], [9.69, 9.252, 12.398], [3.558, 1.579, 8.023], [3.666, 2.724, 5.564], [4.283, 3.759, 14.658], [4.962, 9.796, 9.59], [4.104, 9.958, 12.862], [4.324, 0.111, 5.949], [2.386, 6.914, 6.169], [5.187, 4.408, 6.621], [7.48, 7.823, 8.055], [9.059, 6.332, 11.276], [4.714, 9.126, 6.494], [2.556, 3.998, 7.477], [0.033, 6.991, 11.44], [7.332, 2.338, 12.123], [7.392, 6.409, 13.929], [2.979, 2.277, 13.0], [6.7, 4.818, 6.998], [1.29, 4.928, 7.889], [9.069, 4.942, 10.473], [8.772, 9.692, 9.352], [6.468, 5.604, 23.276], [1.217, 8.358, 21.516], [2.762, 0.202, 16.112], [1.209, 5.63, 21.325], [5.382, 6.988, 16.563], [0.85, 2.175, 19.117], [9.489, 2.683, 15.982], [4.721, 8.36, 21.504], [4.72, 0.385, 21.319], [6.468, 0.354, 23.272], [6.383, 6.723, 19.146], [2.965, 5.606, 23.27], [9.97, 9.478, 21.814], [8.216, 1.641, 22.909], [2.961, 6.665, 18.575], [8.216, 6.89, 22.906], [1.319, 5.487, 19.191], [1.627, 9.277, 17.521], [2.985, 4.422, 19.722], [4.717, 1.643, 22.903], [4.716, 3.109, 21.514], [4.59, 0.099, 19.117], [8.197, 4.65, 17.857], [9.967, 8.043, 23.341], [1.217, 1.067, 15.472], [8.348, 10.406, 18.863], [6.465, 8.045, 23.328], [4.645, 5.553, 19.208], [4.717, 6.895, 22.898], [9.923, 0.75, 17.609], [6.465, 2.795, 23.338], [5.616, 1.489, 17.939], [1.213, 3.106, 21.513], [9.964, 5.601, 23.276], [8.223, 8.355, 21.516], [1.54, 5.192, 15.739], [9.962, 4.225, 21.806], [9.964, 2.793, 23.334], [6.222, 4.2, 19.775], [8.129, 8.282, 18.08], [8.442, 6.153, 19.14], [2.964, 4.226, 21.806], [10.006, 9.711, 19.676], [2.971, 8.044, 23.327], [3.349, 7.704, 16.746], [9.971, 0.352, 23.285], [9.927, 2.931, 18.068], [7.496, 5.275, 15.145], [2.965, 2.794, 23.333], [2.97, 9.477, 21.802], [8.223, 0.379, 21.328], [4.718, 5.63, 21.321], [3.371, 5.821, 15.827], [1.216, 1.641, 22.905], [2.972, 0.353, 23.27], [3.033, 0.924, 17.979], [7.145, 10.398, 16.369], [6.496, 9.844, 19.604], [6.702, 3.224, 18.164], [6.467, 4.226, 21.808], [8.214, 3.102, 21.514], [1.214, 6.892, 22.905], [9.968, 4.545, 19.666], [8.178, 2.018, 18.828], [8.215, 5.629, 21.324], [1.264, 0.256, 19.076], [5.077, 4.444, 17.552], [2.914, 9.73, 19.803], [1.213, 0.383, 21.324], [10.316, 6.925, 18.593], [6.474, 9.478, 21.803], [5.349, 5.063, 15.68], [1.518, 1.988, 11.645], [1.088, 7.014, 16.12], [10.045, 0.78, 15.795], [6.639, 2.888, 15.992], [9.801, 9.307, 15.969], [4.452, 1.118, 13.345], [3.146, 8.944, 15.326], [4.216, 7.416, 12.103], [8.152, 9.387, 15.185], [8.374, 1.089, 11.831], [6.302, 8.086, 17.821], [0.963, 4.391, 17.461], [5.968, 1.201, 16.192], [8.978, 0.431, 14.297], [0.12, 8.208, 17.18], [4.505, 0.974, 15.259], [8.134, 3.42, 14.96], [8.093, 3.302, 13.191], [8.121, 7.378, 10.524], [4.685, 9.058, 17.804]]}, "run_times": ["melt and quench of 2 cells with the learned potential PET-MAD, 64 runs (164 atoms): 2,758 to 4,999 s each on 4 vCPUs (AMD EPYC, Intel Xeon).", "r²SCAN relaxation, 128 runs (164 atoms): 114 to 558 s each on 16 vCPUs (AMD EPYC, Intel Xeon).", "HSE06 single point, 4 runs (164 atoms): 427 to 525 s each on 16 vCPUs (AMD EPYC)."]}